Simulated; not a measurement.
{"formula": "Ta6Mo2Rh", "space_group": "C2/m", "property": "optical response and colour of a metal", "method": {"name": "r²SCAN", "program": "dft", "known_error": "In our tests on 21 metals, its reflectance near 633 nm missed the measured one by 4 percentage points in the median, but by 19 to 28 in copper, TiN and AuAl₂, and in an earlier test by 38 in VN."}, "notes": ["The spectrum is that of independent particles, without local fields or spin–orbit coupling. The free electrons' damping isn't calculated, but taken as 0.1 eV. The transitions between bands are smeared by 0.1 eV, and their lifetimes, which would smooth peaks and dips, are left out.", "A reflectance is a flat surface's at normal incidence, and the colour is that of its mirror reflection in daylight. They and ε are means over polarisations. The film is free-standing and has that mean ε, and the sunlight is AM1.5G. The sphere is far smaller than the wavelength, and a value for a range is a mean over photon energy.", "The lowest plasmon is taken as the first energy at which ε₁ rises through zero with an ε₂ under 2, or under 5 if that zero is sharp. The strongest peak of energy loss can lie far higher. Over 8 eV ε₁ often grazes zero, so the plasmon can be many eV wide, and another zero could have counted. Its energy hasn't been tested against measurement."], "values": {"unscreened_plasma_energy_of_free_electrons_eV": 4.36, "least_unscreened_plasma_energy_over_polarisations_eV": 3.72, "polarisation_of_plasmon_and_onset": "in the direction in which the crystal conducts best", "lowest_plasmon_eV": 22.79, "interband_onset_eV": null, "reflectance_percent": {"450 nm": 59, "550 nm": 62, "633 nm": 63, "650 nm": 63}, "permittivity_at_633_nm": {"ε1": 0.58, "ε2": 37}, "interband_ε2": {"0.5 eV": 89, "0.75 eV": 43, "1 eV": 36, "1.25 eV": 33, "1.5 eV": 38, "2 eV": 35, "3 eV": 20, "5 eV": 13}, "colour_CIELAB": {"L*": 83, "a*": 0, "b*": 3, "C*": 3}, "sunlight_absorbed_by_an_opaque_piece_percent": 37, "daylight_through_a_10_nm_film_percent": 13, "width_of_hyperbolic_range_eV": 0.0, "absorption_of_a_small_sphere_in_water_um2_per_um3": {"400 to 700 nm": 9.9, "700 to 1350 nm": 3.5}, "mean_interband_ε2_from_800_to_2500_nm": 42}, "structure": {"cell": {"a": 13.395, "b": 4.532, "c": 5.433, "beta": 112.78}, "sites": [["Ta", "4i", 0.1148, 0, 0.5504], ["Ta", "4i", 0.2225, 0, 0.1235], ["Ta", "4i", 0.4469, 0, 0.2173], ["Mo", "4i", 0.3358, 0, 0.6708], ["Rh", "2a", 0, 0, 0]], "relaxed_in": "r²SCAN", "starting_structure": "a guess, made by putting other elements into another crystal's structure, and relaxing or resizing it with learned potentials"}, "ground_state": {"method": "r²SCAN", "program": "dft", "energy_above_hull_meV_per_atom": 0, "magnetic_order": "none"}, "notes_on_the_results": {"notes": ["The free electrons' plasma energy is 4.36 eV (5.0 at 45° from a, 4.3 along b and 3.7 at 22° from c). The plasmon is given for light polarised in the direction in which the crystal conducts best. That polarisation's ε₁ first rises through zero at 1.08 eV, but with an ε₂ of 33 that is too damped to count as a plasmon. The lowest zero that is sharp, or has little loss, is the plasmon at 22.79 eV.", "For light polarised in the direction in which the crystal conducts best, the ε₂ of the transitions between bands is already over 1 at 0.3 eV, the lowest energy that is looked at, so no onset is given. A clear window, in which it stays under 1 just above the plasmon, is looked for only where the plasmon lies under 5 eV.", "The absorption of a small sphere of it in water has no strong, clear peak between 0.5 and 5 eV, but rises to 39 μm² per μm³ by 5 eV. The sphere's plasmon needs ε₁ near −3.5 and a small ε₂.", "From 0.87 eV to 1.09 eV, ε₁ is negative for one polarisation and positive for another, and that is the widest of several such stretches. But to count as hyperbolic it has to be larger in size than ε₂ in both, and no such range is 0.05 eV wide. Within that stretch it comes nearest at 1.02 eV, where ε is −3.5 + 34i at 53° from c and 4.3 + 43i at 30° from a."]}, "run_times": {"this_property": ["r²SCAN single point with independent-particle optics (9 atoms, 384 k-points, 153 bands, k·p interpolation between the k-points): 4.0 min on 4 vCPUs (AMD EPYC)."]}}